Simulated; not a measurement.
{"formula": "TiNbZn2", "space_group": "P4/mmm", "property": "optical response and colour of a metal", "method": {"name": "r²SCAN", "program": "dft", "known_error": "In our tests on 21 metals, its reflectance near 633 nm missed the measured one by 4 percentage points in the median, but by 19 to 28 in copper, TiN and AuAl₂, and in an earlier test by 38 in VN."}, "notes": ["The spectrum is that of independent particles, without local fields or spin–orbit coupling. The free electrons' damping isn't calculated, but taken as 0.1 eV. The transitions between bands are smeared by 0.1 eV, and their lifetimes, which would smooth peaks and dips, are left out.", "A reflectance is a flat surface's at normal incidence, and the colour is that of its mirror reflection in daylight. They and ε are means over polarisations. The film is free-standing and has that mean ε, and the sunlight is AM1.5G. The sphere is far smaller than the wavelength, and a value for a range is a mean over photon energy. The dip is the lowest clear local minimum from 390 to 750 nm, and its place is only rough.", "These are the figures of the magnetic order that is given, and can change much with that order. The plasma energy and colour can be far off if the moments are false.", "The lowest plasmon is taken as the first energy at which ε₁ rises through zero with an ε₂ under 2, or under 5 if that zero is sharp. The strongest peak of energy loss can lie far higher. Over 8 eV ε₁ often grazes zero, so the plasmon can be many eV wide, and another zero could have counted. Its energy hasn't been tested against measurement."], "caution": "The crystal's structure or ground state is in some doubt; see the notes after the results.", "values": {"unscreened_plasma_energy_of_free_electrons_eV": 4.26, "polarisation_of_plasmon_and_onset": "across c", "lowest_plasmon_eV": 15.57, "interband_onset_eV": null, "reflectance_percent": {"450 nm": 51, "550 nm": 51, "633 nm": 49, "650 nm": 49}, "permittivity_at_633_nm": {"ε1": 3.7, "ε2": 18}, "dip_in_reflectance": {"wavelength_nm": 650, "reflectance_percent": 49}, "interband_ε2": {"0.5 eV": 68, "0.75 eV": 41, "1 eV": 30, "1.25 eV": 23, "1.5 eV": 19, "2 eV": 18, "3 eV": 18, "5 eV": 5.0}, "colour_CIELAB": {"L*": 76, "a*": 0, "b*": -1, "C*": 1}, "sunlight_absorbed_by_an_opaque_piece_percent": 42, "daylight_through_a_10_nm_film_percent": 24, "width_of_hyperbolic_range_eV": null, "absorption_of_a_small_sphere_in_water_um2_per_um3": {"400 to 700 nm": 13, "700 to 1350 nm": 6.3}, "mean_interband_ε2_from_800_to_2500_nm": 34}, "structure": {"cell": {"a": 3.983, "c": 3.904}, "sites": [["Ti", "1a", 0, 0, 0], ["Nb", "1c", 0.5, 0.5, 0], ["Zn", "2e", 0, 0.5, 0.5]], "relaxed_in": "r²SCAN", "starting_structure": "a calculated one from the Alexandria database"}, "ground_state": {"method": "r²SCAN", "program": "dft", "energy_above_hull_meV_per_atom": 31, "magnetic_order": "antiferromagnetic", "kind_of_order_is_decided_in_this_method": false}, "notes_on_the_results": {"notes": ["The free electrons' plasma energy is 4.26 eV (4.6 across c and 3.5 along c). The plasmon is given for light polarised across c, where the crystal conducts best. That polarisation's ε₁ first rises through zero at 1.75 eV, but with an ε₂ of 17 that is too damped to count as a plasmon. The lowest zero that is sharp, or has little loss, is the plasmon at 15.57 eV.", "Up to 8 eV, the mean ε₂ of the transitions between bands has a local peak of 12 at 7.2 eV. For light polarised across c, the ε₂ of the transitions between bands is already over 1 at 0.3 eV, the lowest energy that is looked at, so no onset is given. A clear window, in which it stays under 1 just above the plasmon, is looked for only where the plasmon lies under 5 eV.", "Between 0.5 and 5 eV, a small sphere of it in water absorbs with its most prominent peak at 4.76 eV, where its cross-section for each volume is 81 μm² per μm³ and ε is −0.89 + 4.0i for the polarisation that absorbs most. The sphere's plasmon needs ε₁ near −3.5 and a small ε₂.", "From 2.64 eV to 2.97 eV, ε₁ is negative for one polarisation and positive for another, and that is the widest of several such stretches. But to count as hyperbolic it has to be larger in size than ε₂ in both, and no such range is 0.05 eV wide. Within that stretch it comes nearest at 2.87 eV, where ε is 0.92 + 19i across c and −0.79 + 16i along c.", "The order of its spins splits polarisations that the structure makes alike, so its contrast between polarisations and any hyperbolic range may owe something to that order, and aren't given as values.", "The remaining notes are on the crystal's structure and ground state.", "The magnetic order is undecided, since the lowest states are too close to rank with confidence. Only some starts reach its moments, and DFT often gives such a metal moments that the real one lacks, so this one's may not be real."]}, "run_times": {"this_property": ["r²SCAN single point with independent-particle optics (8 atoms, 1,764 k-points, 882-point k-mesh for the optics, 110 bands, k·p interpolation between the k-points, spin-polarised): 1.9 min on 16 vCPUs (AMD EPYC)."]}}